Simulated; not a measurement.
{"formula": "As2TeSe2", "space_group": "C2/m", "property": "point defect", "of": {"defect": "Te on As's site", "site": ["As", "4i", 0.1178, 0, 0.4333]}, "method": {"name": "HSE06 supercell at one k-point, with the atoms held where r²SCAN+rVV10 left them after a search in PBEsol, and corrected for its size, with r²SCAN+rVV10's changes of energy in a larger supercell of 100 atoms at four k-points", "program": "VASP 6.6.1, with our DFT code for the band gap and the permittivities, our DFT code for the step to the valence-band top, and pydefect 0.10.1 for the correction", "known_error": "This sort of defect wasn't checked systematically, but donors' levels deeper than 0.1 eV were 0.3 eV from measured ones on average, and anion vacancies' 0.5 eV; those tests had no larger supercell. Any check of this hybrid's levels against measurement, here or in the notes, used r²SCAN's step from the supercell's highest filled level to the valence-band top. None was repeated with the hybrid's own step, which is used here. That step is calculated in our DFT code, and is taken to be the same in VASP. The hybrid's difference from r²SCAN was taken in the first supercell, in which the perfect crystal differs by 0.18 Å (root mean square) from the crystal's own cell. It is assumed to hold for the unmoved crystal too, which wasn't tested, so the levels' places in the gap are less sure."}, "notes": ["Charges from +1 to −1 were calculated, in a supercell of 50 atoms whose images lie 9.5 Å apart. There, at one mean-value k-point, away from Γ, VASP relaxed twelve defect structures with PBEsol, and then, with r²SCAN+rVV10, the best at each charge that the defect held. A relaxation stops, often at its first step in the second functional, once it is predicted to gain under 4 meV more in the first or 8 meV in the second, and that gain is counted. One that runs out of steps may have up to 50 meV left. The size correction (after Kumagai and Oba) uses a static permittivity of 16 to 173 by axis. Of two sites it is on the one that is lowest at a charge of +1, by 0.04 eV in PBEsol. Its other charges were started only there, and on another site its levels may differ.", "Only the nearest neighbours are listed, so longer bonds may be left out.", "The remaining notes are on the crystal's structure and ground state.", "Without spin–orbit coupling, a narrow gap in r²SCAN+rVV10 of a compound of Sb, Te, Hg or Tl can be too wide as well as too narrow."], "caution": "Some of these results are doubtful; see the notes after them.", "structure": {"cell": {"a": 14.327, "b": 3.842, "c": 9.507, "beta": 94.86}, "sites": [["As", "4i", 0.1178, 0, 0.4333], ["As", "4i", 0.2952, 0, 0.8632], ["Te", "4i", 0.4738, 0, 0.7213], ["Se", "4i", 0.1373, 0, 0.9653], ["Se", "4i", 0.2662, 0, 0.3298]], "relaxed_in": "r²SCAN+rVV10", "starting_structure": "a calculated one, made by putting other elements into a structure from the Materials Project or the Crystallography Open Database and relaxing it with the learned potential PET-OMat"}, "values": {"host_band_gap_eV": 1.0, "stable_charges": [1, -1], "transition_levels": [{"charges": "+1/-1", "above_valence_band_eV": 0.63, "below_conduction_band_eV": 0.37}]}, "ground_state": {"method": "r²SCAN+rVV10", "program": "our DFT code", "energy_above_hull_meV_per_atom": 2, "magnetic_order": "none"}, "notes_on_the_results": {"notes": ["VASP then ran HSE06 on three of the defect's structures and on the perfect cell, with the atoms held. Those are the states that were stable in r²SCAN or might become so, and the hybrid hasn't tested any other charge. The valence-band top is the perfect cell's highest level, moved by HSE06's own step from its k-point to the true top, and the gap of 1.0 eV is HSE06's by our DFT code. These values leave out spin–orbit coupling, which narrows the ground state's gap by 0.06 eV. The step from the perfect cell's highest filled level to the valence-band top is 0.20 eV, by two HSE06 runs in our DFT code on r²SCAN+rVV10's structures: the perfect supercell at its one k-point, and the crystal's own cell on a k-mesh. Having only one k-point shifts that level, usually downwards through the exact exchange, and counting the step from it cancels that error.", "With r²SCAN+rVV10, VASP also relaxed the states that the first supercell counted, and that come within 1 eV of being stable, in a larger supercell, of 100 atoms whose images lie 14.3 Å apart, and corrected them likewise. That changed their energies by −0.05 eV at +1, −0.19 eV at 0 and −0.18 eV at −1. Those relaxations had one k-point, and the energies are from a last single point on a shifted 2×2×2 mesh, which is four k-points. In the first supercell the perfect crystal's atoms relaxed by 0.18 Å (root mean square) from the structure that gives its band edges, and in the larger by only 0.01 Å. So the first move is taken to be an artefact of that cell's one k-point, and those changes include undoing it. The search for the defect's site and structures, and for the charges that it holds, was made in the first cell, so a lower site or state may have been missed, and the bond lengths that are given here are rough. HSE06 wasn't run in that cell, and its energies at those charges are given the same changes.", "As the Fermi level rises through the gap, the defect's charge goes from +1 to −1. (+1/−1) lies 0.63 eV above the valence-band top and 0.37 eV below the conduction-band bottom. It takes more than one electron at once (negative U), and there the charge 0 lies 0.26 eV higher.", "At a charge of +1, it has 1 Se at 2.52 Å and 2 Te at 2.84 Å, where As had 1 Se at 2.42 Å and 2 Te at 2.69 Å. At a charge of −1, it has 2 Te at 2.77 Å and 1 As at 2.87 Å, where As had 1 Se at 2.42 Å and 2 Te at 2.69 Å (of which 1 Se is now 3.39 Å away), and lies 0.6 Å off the site.", "At a charge of −1 at least one starting structure didn't settle, or rearranged the whole cell, and is left out."]}, "run_times": {"this_property": ["Our DFT code, r²SCAN single point, 2 runs (10 atoms): 8 s (40 k-points) and 13 s (144 k-points) on 4 vCPUs (AMD EPYC).", "Our DFT code, r²SCAN single point with band energies (10 atoms, 108 k-points, bands at 158 k-points): 12 s on 16 vCPUs (AMD EPYC).", "Our DFT code, r²SCAN single point with band energies, 4 runs (10 atoms): from 11 s (108 k-points, bands at 11 k-points) to 17 s (80 k-points, bands at 4 k-points) on 4 vCPUs (AMD EPYC), summing to 56 s.", "Our DFT code, HSE06 single point with band energies (10 atoms, 60 k-points, bands at 8 k-points): 3.5 min on 16 vCPUs (AMD EPYC).", "Our DFT code, r²SCAN DFPT Γ-point phonons, permittivity and Born charges with their ground state (10 atoms, 108 k-points, further k-points of its own for the field's response): 2.0 min on 16 vCPUs (AMD EPYC).", "Our DFT code, r²SCAN DFPT Γ-point phonons with their ground state (10 atoms, 432 k-points): 2.4 min on 16 vCPUs (AMD EPYC).", "pydefect, finite-size charge corrections, 15 runs: 2 to 4 s each on 4 vCPUs, summing to 44 s.", "Our DFT code, HSE06 single point of the perfect supercell for the step to the valence-band top (50 atoms, 1 k-point): 9 s on 16 vCPUs (Intel Xeon).", "Our DFT code, HSE06 single point with band edges for the step to the valence-band top (10 atoms, 84 k-points): 10 s on 16 vCPUs (Intel Xeon).", "Its runs, timed or not, include those on the perfect crystal, and the semilocal search for the defect's structures."]}}